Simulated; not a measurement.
{"formula": "Ge2SiS4", "space_group": "P2_1/c", "property": "point defect", "of": {"defect": "interstitial Si"}, "method": {"name": "r²SCAN+rVV10 supercell at one k-point, searched from several starting structures in PBEsol, corrected for its size, and set against HSE06's band edges", "program": "VASP 6.6.1, with our DFT code for the band edges and the permittivity, and pydefect 0.10.1 for the correction"}, "notes": ["Charges from +4 to −2 were calculated, in a supercell of 56 atoms whose images lie 10.9 Å apart. There, at one mean-value k-point, away from Γ, VASP relaxed 26 defect structures with PBEsol, and then, with r²SCAN+rVV10, the best at each charge that the defect held. A relaxation stops, often at its first step in the second functional, once it is predicted to gain under 4 meV more in the first or 8 meV in the second, and that gain is counted. One that runs out of steps may have up to 50 meV left. The size correction (after Kumagai and Oba) uses a static permittivity of 11.1 to 12.5 by axis.", "The remaining notes are on the crystal's structure and ground state.", "The gap in r²SCAN+rVV10 is typically 20 to 30% too narrow, by our tests."], "caution": "Some of these results are doubtful; see the notes after them.", "structure": {"cell": {"a": 8.015, "b": 8.38, "c": 10.923, "beta": 117.37}, "sites": [["Ge", "4e", 0.0347, 0.1679, 0.2803], ["Ge", "4e", 0.4754, 0.747, 0.9026], ["Si", "4e", 0.1997, 0.7179, 0.5298], ["S", "4e", 0.0659, 0.1902, 0.6043], ["S", "4e", 0.1939, 0.6237, 0.7101], ["S", "4e", 0.2487, 0.5411, 0.4064], ["S", "4e", 0.4319, 0.6296, 0.0857]], "relaxed_in": "r²SCAN+rVV10", "starting_structure": "a guess, made by putting other elements into another crystal's structure, and relaxing or resizing it with learned potentials"}, "values": {"host_band_gap_eV": 3.04, "stable_charges": [2, 0, -2], "further_charges_may_be_stable": true, "transition_levels": [{"charges": "+2/0", "above_valence_band_eV": 1.49, "below_conduction_band_eV": 1.55}, {"charges": "0/-2", "above_valence_band_eV": 1.81, "below_conduction_band_eV": 1.23}], "formation_energy_with_fermi_level_at_valence_band_top_eV": {"+2": -0.45, "+1": 1.26, "0": 2.53, "-1": 4.49, "-2": 6.16}, "formation_energy_with_fermi_level_in_mid_gap_eV": 2.53, "growth_for_these_energies": {"favours_the_defect": "most", "chemical_potentials_from_elements_at_0_K_eV": {"Si": -1.06}, "in_equilibrium_with": ["the phases into which the crystal would decompose, in its place", "elemental Ge", "solid GeSiS₄ from Alexandria", "solid SiS₂ from the Materials Project"]}, "opposite_growth": {"chemical_potentials_from_elements_at_0_K_eV": {"Si": -1.06}, "in_equilibrium_with": ["the phases into which the crystal would decompose, in its place", "elemental Ge", "solid GeSiS₄ from Alexandria", "solid GeS₂ from the Materials Project"], "adds_to_formation_energy_eV": 0.01}, "capture_of_a_carrier": {"charge_before": -2, "captures": "hole", "zero_phonon_line_eV": 1.66, "relaxation_energy_eV": 0.37, "mean_phonon_energy_meV": 23, "huang_rhys_factor": 15.8, "classical_barrier_to_nonradiative_capture_eV": 1.13, "emission_peak_if_radiative_eV": 1.29, "emission_width_at_300_K_eV": 0.34}}, "ground_state": {"method": "r²SCAN+rVV10", "program": "our DFT code", "energy_above_hull_meV_per_atom": 56, "magnetic_order": "none"}, "notes_on_the_results": {"notes": ["Aligned by the mean electrostatic potential, HSE06's valence-band top lies 0.28 eV below r²SCAN+rVV10's, and its conduction-band bottom 0.27 eV above r²SCAN+rVV10's, whose gap is 2.49 eV with the supercell's settings. Unless it is said below, a deep level stays put while those edges move, so its depth changes by that edge's shift.", "The level (+2/0) takes more than one electron at once (negative U), and there the charge +1 lies 0.22 eV higher. The level (0/−2) takes more than one electron at once (negative U), and there the charge −1 lies 0.15 eV higher.", "At a charge of +2, it has 3 S at 2.17 to 2.22 Å and 1 Ge at 2.53 Å, and one Ge atom has moved 1.8 Å away from it. At a charge of +4, it has 3 S at 2.13 to 2.19 Å and 1 Ge at 2.46 Å. At a charge of 0, it has 2 S at 2.19 to 2.27 Å and 2 Ge at 2.55 to 2.62 Å, and 2 Ge atoms have moved 1.0 to 1.1 Å off their sites. At a charge of −2, it has 1 S at 2.16 Å, 1 Si at 2.33 Å and 2 Ge at 2.50 to 2.54 Å, and one S atom has moved 1.6 Å away from it.", "These energies put the crystal 56 meV per atom above its competing phases of other formulas, so it is taken as level with them, which narrows the chemical potentials' range or fixes them. From its element at 0 K, whatever else that would form, it costs 1.06 eV less.", "At a charge of −2 the defect can capture a hole from the valence-band top, which frees 1.66 eV. The atoms then move, by 3.8 amu^½ Å in mass-weighted distance, and give 0.37 eV to phonons, so the emission peaks at 1.29 eV. Of that relaxation, 0.11 eV is the correction for the cell's size, mostly for the ions' polarisation beyond it. The motion and its forces are only those within the cell. By the forces that set off that motion, the phonons' mean energy is 23 meV, and so the Huang–Rhys factor is 16. That makes the band 0.22 eV wide at half its height in the cold, and 0.34 eV at 300 K. The two states' parabolas cross 1.1 eV up, which is the classical barrier to capture without light. Any error in HSE06's gap passes into these energies. This capture is at the level (−1/−2), 1.66 eV above the valence-band top and 1.38 eV below the conduction-band bottom. That isn't among the levels above, since the state at a charge of −1 misses being stable by 0.15 eV where it comes nearest. In that state, with one unpaired electron and 66% of the atoms' spin on one Ge, one Si and one S, it has 1 S at 2.13 Å, 1 Si at 2.34 Å and 1 Ge at 2.55 Å, and one S atom has moved 1.6 Å away from it. Stiff modes rule the phonons' mean energy, so the Huang–Rhys factor is a lower bound. In our tests in GaN, this method's emission peaks were 0.15 to 0.9 eV too low.", "At a charge of +4, +2 and −2 at least one starting structure didn't settle, or rearranged the whole cell, and is left out.", "At a charge of +4, but for the move of the valence-band top to HSE06's, holes are bound hardly more deeply than in the perfect crystal, if at all, and may lie on the host. So that charge isn't counted. Whether a charge more positive than +2 is stable isn't known, since that turns on an energy that this method can't give.", "These numbers aren't settled, and are only for information. With the Fermi level at the valence-band top, the formation energy came out at −0.65 eV at a charge of +4 and −0.37 eV at +3. Counted from the valence-band top, the runs put the level (+4/+2) at 0.10 eV.", "With the Fermi level less than 0.23 eV above the valence-band top its energy is below zero, so it would form until it had pushed the Fermi level back. No growth is in equilibrium with so unstable a crystal. Its own atoms' chemical potentials are on average 0.06 eV higher than those that are used, and one element's may be many times that, which would shift the formation energies, but not the levels.", "Each charge's spin was chosen at a k-point that splits degenerate levels, and in PBEsol unless another came close there, so a higher one may be the true one. Only its likeliest places were calculated, so a lower one may have been missed. Only the nearest neighbours are listed, so longer bonds may be left out. HSE06 often makes so wide a gap too narrow, by a few tenths of an eV or, in the widest, by over 2 eV, so levels may lie further from one edge or both than is given, and one just inside the true gap may be missed. The edges' error also passes into the formation energies of charged states, and of those with a shallow or localised carrier."], "on_the_method": {"known_error": "This sort of defect wasn't checked systematically, but donors' levels deeper than 0.1 eV were 0.4 eV from measured ones on average, and anion vacancies' 0.6 eV; formation energies were 0.5 eV off for Schottky and Frenkel pairs, nearly all in halides, and a like calculation of neutral oxygen vacancies was 0.8 eV off."}}, "run_times": {"this_property": ["Our DFT code, r²SCAN single point (28 atoms, 16 k-points): 12 s on 4 vCPUs (AMD EPYC).", "Our DFT code, r²SCAN single point (28 atoms, 60 k-points): 12 s on 16 vCPUs (AMD EPYC).", "Our DFT code, r²SCAN single point with band energies, 3 runs (28 atoms, 16 k-points): from 14 s (bands at 34 k-points) to 20 s (bands at 50 k-points) on 16 vCPUs (AMD EPYC), summing to 51 s.", "Our DFT code, HSE06 single point with band energies (28 atoms, 20 k-points, bands at 3 k-points): 3.9 min on 32 vCPUs (AMD EPYC).", "Our DFT code, r²SCAN single point with band energies (28 atoms, 30 k-points, bands at 4 k-points): 8 s on 16 vCPUs (AMD EPYC).", "Our DFT code, r²SCAN DFPT Γ-point phonons, permittivity and Born charges with their ground state (28 atoms, 24 k-points, further k-points of its own for the field's response): 1.9 min on 16 vCPUs (AMD EPYC).", "pydefect, finite-size charge corrections, 29 runs: 1 to 3 s each on 4 vCPUs (AMD EPYC), summing to 58 s.", "Its runs, timed or not, include those on the perfect crystal, and any on an element, but not those behind its hull of competing phases."]}}